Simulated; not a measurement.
{"formula": "Ca2Pt3O8", "space_group": "R-3m", "property": "point defect", "of": {"defect": "N on O's site", "site": ["O", "6c", 0, 0, 0.1045]}, "method": {"name": "HSE06 supercell at one k-point, with the atoms held where r²SCAN left them after a search in PBEsol, and corrected for its size", "program": "VASP 6.6.1, with our DFT code for the band gap and the permittivities, and pydefect 0.10.1 for the correction", "known_error": "Only two deep acceptors' levels were checked, which were 0.06 and 0.13 eV deeper than measured."}, "notes": ["Only the nearest neighbours are listed, so longer bonds may be left out.", "In such a compound of Pt, HSE06's gap may be too wide as well as too narrow, and the levels' depths err with it.", "The remaining notes are on the crystal's structure and ground state.", "In our tests on compounds of Rh, Ir, Pd, Pt or Au with oxygen or a halogen, the gap in r²SCAN was typically 30 to 50% narrower than HSE06's, which may itself be too wide."], "caution": "Some of these results are doubtful; see the notes after them.", "structure": {"cell": {"a": 6.223, "c": 15.366}, "sites": [["Ca", "6c", 0, 0, 0.3548], ["Pt", "9d", 0.5, 0, 0.5], ["O", "6c", 0, 0, 0.1045], ["O", "18h", 0.149, 0.851, 0.2377]], "relaxed_in": "r²SCAN", "starting_structure": "a measured one from the Crystallography Open Database"}, "values": {"host_band_gap_eV": 2.91, "stable_charges": [0, -1], "transition_levels": [{"charges": "0/-1", "above_valence_band_eV": 1.2, "below_conduction_band_eV": 1.71}]}, "ground_state": {"method": "r²SCAN", "program": "our DFT code", "energy_above_hull_meV_per_atom": 0, "magnetic_order": "none"}, "notes_on_the_results": {"notes": ["Charges from +1 to −1 were calculated, in a supercell of 78 atoms whose images lie 10.8 Å apart. There, at one mean-value k-point, away from Γ, VASP relaxed eight defect structures with PBEsol, and then, with r²SCAN, the best at each charge that the defect held. A relaxation stops, often at its first step in the second functional, once it is predicted to gain under 4 meV more in the first or 8 meV in the second, and that gain is counted. One that runs out of steps may have up to 50 meV left. The size correction (after Kumagai and Oba) uses a static permittivity of 7.4 to 9.5 by axis. Of two sites it is on the one that is lowest at a charge of −1, by 1.62 eV in PBEsol. Its other charges were started only there, and on another site its levels may differ.", "VASP then ran HSE06 on two of the defect's structures and on the perfect cell, with the atoms held. Those are the states that were stable in r²SCAN or might become so, and the hybrid hasn't tested any other charge. The valence-band top is the perfect cell's highest level, moved by r²SCAN's step from its k-point to the true top, and the gap of 2.9 eV is HSE06's by our DFT code. These values leave out spin–orbit coupling, which widens the ground state's gap by 0.06 eV.", "As the Fermi level rises through the gap, the defect's charge goes from 0 to −1. (0/−1) lies 1.20 eV above the valence-band top and 1.71 eV below the conduction-band bottom. No positive state was found to be stable in the gap.", "Counting from the valence-band top, the study from r²SCAN's energies, in the same gap, has (0/−1) not settled.", "At a charge of −1, it has 3 Pt at 2.02 Å, where O had 3 Pt at 2.03 Å. At a charge of 0, with one unpaired electron and 61% of the atoms' spin on one N, it has 3 Pt at 1.96 Å, where O had 3 Pt at 2.03 Å.", "At a charge of 0 the structure wasn't relaxed in the hybrid, and may spread the hole too far in so polar a crystal, so its level may be deeper.", "The remaining notes are on the crystal's structure and ground state.", "Learned potentials relaxed some other structures of this formula and put them higher, and DFT didn't calculate them, so one may still be lower."]}, "run_times": {"this_property": ["Our DFT code, r²SCAN single point (13 atoms, 4×4×4 k-mesh): 6 s on 4 vCPUs (AMD EPYC).", "Our DFT code, HSE06 single point with band energies (13 atoms, 108 k-points, bands at 2 k-points): 61 s on 16 vCPUs (AMD EPYC).", "Our DFT code, r²SCAN single point with band energies (13 atoms, 5×5×5 k-mesh, bands at 4 k-points): 7 s on 4 vCPUs (AMD EPYC).", "Our DFT code, r²SCAN DFPT Γ-point phonons, permittivity and Born charges with their ground state (13 atoms, 108 k-points, further k-points of its own for the field's response): 32 s on 16 vCPUs (AMD EPYC).", "pydefect, finite-size charge corrections, 12 runs: 2 to 4 s each on 4 vCPUs (AMD EPYC), summing to 29 s.", "Its runs, timed or not, include those on the perfect crystal, and the semilocal search for the defect's structures."]}}